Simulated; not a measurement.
{"formula": "SrAgSn3", "space_group": "Cmcm", "property": "orbital make-up of the electronic states", "method": {"name": "r²SCAN, with Löwdin's projections of the states", "program": "our DFT code", "known_error": "In our tests on 61 crystals, our DFT code and VASP agreed within 0.05 eV on a centre and 1 point on a share nine times in ten, but another choice of orbitals often changes a share by 10 to 60% of itself, and typically moves a centre by 0.1 eV, or by 0.3 for an early metal's d and 0.7 for a metal's p."}, "notes": ["Our DFT code projects the states on free atoms' orbitals, made orthogonal by Löwdin's method, and our own script averages over energy, so counts and shares are approximate.", "A shell's centre is the mean energy of the middle 80% of its filled states, over all its element's atoms, and its marks are the means around their 10% and 90% points. Its count includes its share of the bonds, so a formally empty shell has one too.", "Energies are from the Fermi level, and states are counted down to −12 eV, or −17 for Sn 5s and Sn 5p. A shell may have gaps between its marks, so its centre is a mean and needn't be a level. Weight in a distant band can pull a mark far out, and the centre too.", "Densities of states are of both spins, and are converged to about 5%, except beside narrow peaks and in dips. Those at the Fermi level are averaged over about 0.1 eV, so beside a steep edge they take in its tail.", "The rest of the states lies in shells that aren't named, such as most elements' outer s, or in no orbital, as between the atoms. Most metals' empty p shells aren't projected on, so their neighbours' counts and shares take in part of that weight.", "The empty d shell of Sr is projected on for the shares, and not for the counts.", "The d shell of Sr is wide enough to take in part of the neighbours' states, so its weight at the Fermi level can be too high.", "These states are calculated without spin–orbit coupling, which would split Sn 5p.", "The remaining notes are on the crystal's structure and ground state.", "r²SCAN puts grey tin, the reference for Sn, about 0.1 eV per atom too far below white tin, the metal (against the real difference in Mehl et al., arXiv:2010.07168). So a metal's formation energy can be about 0.1 eV too high for each Sn atom, as our fit to measured intermetallics also finds, with a wide scatter. That changes its energy above the hull only where elemental Sn is a competing phase."], "caution": "The crystal's structure or ground state is in some doubt; see the notes after the results.", "values": {"filled_shells": {"Ag 4d": {"electrons_per_atom": 9.8, "centre_eV": -5.42, "lower_mark_eV": -6.2, "upper_mark_eV": -4.5}, "Sn 5s": {"electrons_per_atom": 1.6, "centre_eV": -7.31, "lower_mark_eV": -10.1, "upper_mark_eV": -2.2}, "Sn 5p": {"electrons_per_atom": 2.9, "centre_eV": -3.03, "lower_mark_eV": -7.3, "upper_mark_eV": -0.7}}, "states_at_the_fermi_level_per_eV_per_atom": 0.3, "mean_states_per_eV_per_atom_in_ranges_from_the_fermi_level": {"−1.5 to 0 eV": 0.38, "−0.3 to 0 eV": 0.34, "0 to 0.3 eV": 0.26, "0 to 1.5 eV": 0.42}, "shares_at_the_fermi_level_percent": {"Sn 5p": 62, "Sn 5s": 14, "Sr 4d": 12, "Ag 4d": 3, "the rest": 9}, "states_at_the_fermi_level_per_eV_per_atom_of_its_element": {"Sr 4d": 0.18, "Ag 4d": 0.05, "Sn 5s": 0.07, "Sn 5p": 0.31}}, "structure": {"cell": {"a": 7.071, "b": 11.53, "c": 6.941}, "sites": [["Sr", "4c", 0, 0.2351, 0.25], ["Ag", "4c", 0, 0.6348, 0.25], ["Sn", "4c", 0, 0.8673, 0.25], ["Sn", "8e", 0.2711, 0, 0]], "relaxed_in": "r²SCAN", "starting_structure": "a calculated one from the Alexandria database"}, "ground_state": {"method": "r²SCAN", "program": "our DFT code", "energy_above_hull_meV_per_atom": 54, "magnetic_order": "none"}, "notes_on_the_results": {"notes": ["Within 1.5 eV of the Fermi level the density of states, per eV and atom and averaged over about 0.1 eV, is highest (0.58) at +1.30 eV. Within 1.5 eV of the Fermi level it is lowest (0.25) at +0.15 eV.", "The remaining notes are on the crystal's structure and ground state.", "Another structure of this formula, one from OQMD in space group I4mm, lies 11 meV per atom below the crystal."]}, "run_times": {"this_property": ["Our DFT code, r²SCAN single point with density of states, 2 runs (10 atoms, 180 k-points, 1,210-point k-mesh for the density of states): 29 to 38 s each on 16 vCPUs (AMD EPYC).", "Of these, the runs added for the analysis of the shells (methods run: r²SCAN) used 10 vCPU-minutes.", "Of these, the runs added for the analysis of the Fermi level (methods run: r²SCAN) used 7.7 vCPU-minutes.", "A calculation may also rest on runs that weren't added for it."]}}